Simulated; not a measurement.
{"formula": "Rb3PbSn2Cl9", "space_group": "P-3m1", "property": "band gap", "method": {"name": "HSE06, without phonons or spin–orbit coupling, but for the values that name the coupling", "program": "dft", "known_error": "In our tests on 56 compounds of Tl, Pb or Bi, HSE06 without spin–orbit coupling missed the measured gap by 0.5 eV on average, and was usually too wide."}, "notes": ["The change that spin–orbit coupling makes to the gap is from HSE06 made self-consistent with it.", "If this is a halide perovskite, its gap with the coupling is far too narrow: in our tests by 0.5 eV with germanium, and in static cubic cells by 1.1 to 2.1 with tin and 1.5 with lead."], "values": {"band_gap_eV": 1.67, "gap_type": "direct", "valence_top_at": "A", "conduction_bottom_at": "A", "least_direct_gap_eV": 1.67, "band_gap_with_spin_orbit_eV": 0.95, "least_direct_gap_with_spin_orbit_eV": 0.95}, "structure": {"cell": {"a": 7.767, "c": 9.809}, "sites": [["Rb", "1a", 0, 0, 0], ["Rb", "2d", "1/3", "2/3", 0.2811], ["Pb", "1b", 0, 0, 0.5], ["Sn", "2d", "1/3", "2/3", 0.831], ["Cl", "3e", 0.5, 0, 0], ["Cl", "6i", 0.1637, 0.8363, 0.6796]], "relaxed_in": "r²SCAN+rVV10", "starting_structure": "a calculated one from the Alexandria database"}, "ground_state": {"method": "r²SCAN+rVV10", "program": "dft", "energy_above_hull_meV_per_atom": 80, "band_gap_eV": 1.32, "band_gap_with_spin_orbit_eV": 0.63, "magnetic_order": "none"}, "run_times": {"this_property": ["HSE06 single point with band energies, 2 runs (15 atoms, bands at 1 k-point): 17 s (9 k-points) and 42 s (36 k-points) on 16 vCPUs (Intel Xeon).", "HSE06+SOC single point with band energies (15 atoms, 9 k-points, bands at 1 k-point): 92 s on 32 vCPUs (Intel Xeon).", "Together these used 65 vCPU-minutes."]}}